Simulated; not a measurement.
{"film": "amorphous InGaZnO₄ of low density (4.75 g/cm³)", "defect": "none", "method": "Plane-wave PAW DFT in VASP 6.6.1, with the potentials In_d, Ga_d_GW, Zn, O and H, at 450 eV, in a periodic amorphous cell of about 72 metal atoms, made self-consistent at the one k-point (¼, ¼, ¼). Each run begins with a rough one in PBEsol, which in a charged cell gives a BRMIX warning, as it starts from neutral atoms. Every run is a single point at a structure that r²SCAN relaxed in our DFT code, in a cell that a learned potential had quenched. The O K edge is the absorption of X-rays by one O's 1s electron, in the dipole approximation, as the mean of three polarisations. The cell is made self-consistent, without spin, with a whole 1s electron or half of one taken from that O and from the cell, in the meta-GGA r²SCAN or LAK. With that density held, the empty levels are found at four special k-points. A line's energy is its level, plus the cost in total energy of the whole hole in the same functional, plus one constant for each method, which puts crystalline ZnO's highest peak at 537.6 eV, the median of seven published spectra, which span 1.1 eV. Lines are Gaussians, 1 eV wide at half height, and there are no vibrations or excitations of a second electron. Everything is for 528 to 548 eV. The edge is where the cross-section first reaches 0.25 Mb, the mean energy is weighted by it, and a peak is a maximum that stands out by 3% of the highest. An initial-state shift is the depth of r²SCAN's 1s level with no hole, less the mean in the perfect cell. The O were drawn at random. In, Ga and Zn count as bonded to O within 2.65, 2.35 and 2.5 Å, and to H within 2.45, 2.2 and 2.25, and H to O within 1.3.", "film's_making": "The film is modelled by 8 cubic, periodic and stoichiometric cells of 168 atoms, with no surface and no hydrogen of their own. A learned potential cooled each from a melt, at 10 K/ps from 1,900 to 700 K, in a swollen box that it then released, which left it less dense, with wider voids. r²SCAN relaxed the cells to zero pressure, though a cube keeps a shear stress of about 1 GPa, and aged them: it put a vacancy (neutral, and +2) or a proton at each O, or a hydride beside each metal atom, relaxed, undid that and relaxed again, and kept any form that was over 0.04 eV lower with no O–O or metal–metal bond. A wider search can still find lower ones. A sputtered or ALD film isn't made so, and its structure may differ.", "known_errors": "At three sites in r²SCAN with a whole hole, a 3×3×3 mesh in place of the four k-points changed the cross-section by 1% on average, and moved the edge and peaks by at most 0.1 eV, though a faint peak can come or go. No larger cell was tried, and no second code has repeated a spectrum.", "lab_check": "Six measured peaks of crystalline β-Ga₂O₃, In₂O₃ and Mg(OH)₂ were compared with our nearest ones. On the scale that we had fixed beforehand, from the highest peaks of ZnO and MgO, r²SCAN's with a whole hole were 1.0 eV off on average, or 30% of the peaks' spacing, which misses our bar of 15%. That matched different peaks of MgO, so after seeing the spectra we set the scale here on ZnO alone. On it the miss is 0.5 eV (15%) with a whole hole in either functional, which is no fresh test. Half a hole does as well on the oxides, but gives no separate first peak in the hydroxide. The heights weren't checked, and we found no measured spectrum of a film like these or of a defect.", "series": "O K edges: perfect cells of amorphous InGaZnO₄ of low density (4.75 g/cm³)", "cell": {"name": "cell 8", "atoms": "In24 Ga24 Zn24 O96", "side_Å": 13.98, "film's_density_g/cm³": 4.75}, "atoms": [{"O": "atom 116", "neighbours_(and_how_many_O_each_metal_has)": "Ga at 1.84 Å (4 O), Zn at 1.94 Å (4 O), In at 2.12 Å (5 O)", "initial-state_shift_in_r²SCAN_eV": -0.28, "cross-section_in_Mb_at_every_0.5_eV_from_528_eV": {"r²SCAN, whole hole": "0.00 0.00 0.00 0.00 0.00 0.02 0.06 0.13 0.27 0.50 0.74 0.82 0.72 0.71 0.79 0.84 0.85 0.87 0.92 0.89 0.85 0.79 0.75 0.69 0.56 0.46 0.42 0.39 0.34 0.32 0.31 0.30 0.31 0.34 0.36 0.37 0.39 0.38 0.37 0.39 0.43"}, "peaks_in_eV_(and_Mb)": {"r²SCAN, whole hole": "533.4 (0.82), 537.0 (0.92)", "r²SCAN, half a hole": "533.4 (0.70), 538.1 (1.15)", "LAK, whole hole": "533.2 (0.80), 537.6 (0.86), 545.8 (0.38)"}, "edge_eV": {"r²SCAN, whole hole": 531.94, "r²SCAN, half a hole": 531.91, "LAK, whole hole": 531.79}, "mean_energy_eV": {"r²SCAN, whole hole": 538.58, "r²SCAN, half a hole": 538.93, "LAK, whole hole": 538.53}}, {"O": "atom 155", "neighbours_(and_how_many_O_each_metal_has)": "Ga at 1.81 Å (4 O), In at 2.09 Å (5 O), Zn at 2.18 Å (5 O), In at 2.41 Å (5 O)", "initial-state_shift_in_r²SCAN_eV": -0.12, "cross-section_in_Mb_at_every_0.5_eV_from_528_eV": {"r²SCAN, whole hole": "0.00 0.00 0.00 0.00 0.00 0.00 0.03 0.11 0.27 0.50 0.70 0.85 0.96 1.03 0.99 0.84 0.71 0.64 0.68 0.74 0.72 0.74 0.72 0.65 0.68 0.66 0.58 0.50 0.40 0.36 0.35 0.33 0.30 0.30 0.29 0.31 0.32 0.33 0.33 0.33 0.34"}, "peaks_in_eV_(and_Mb)": {"r²SCAN, whole hole": "534.6 (1.04), 538.7 (0.75)", "r²SCAN, half a hole": "534.8 (1.12), 538.4 (0.95), 540.3 (0.91)", "LAK, whole hole": "534.6 (0.95), 537.3 (0.72), 540.2 (0.64)"}, "edge_eV": {"r²SCAN, whole hole": 531.95, "r²SCAN, half a hole": 531.89, "LAK, whole hole": 531.78}, "mean_energy_eV": {"r²SCAN, whole hole": 538.44, "r²SCAN, half a hole": 538.8, "LAK, whole hole": 538.42}}, {"O": "atom 83", "neighbours_(and_how_many_O_each_metal_has)": "Ga at 1.86 Å (4 O), Zn at 2.04 Å (4 O), Zn at 2.12 Å (4 O), In at 2.34 Å (6 O)", "initial-state_shift_in_r²SCAN_eV": -0.15, "cross-section_in_Mb_at_every_0.5_eV_from_528_eV": {"r²SCAN, whole hole": "0.00 0.00 0.00 0.00 0.01 0.06 0.12 0.21 0.42 0.65 0.76 0.77 0.69 0.56 0.59 0.70 0.81 1.07 1.21 1.03 0.84 0.76 0.66 0.52 0.44 0.43 0.41 0.38 0.40 0.46 0.48 0.46 0.42 0.41 0.41 0.38 0.35 0.36 0.35 0.34 0.35"}, "peaks_in_eV_(and_Mb)": {"r²SCAN, whole hole": "533.3 (0.77), 536.9 (1.21), 542.9 (0.48)", "r²SCAN, half a hole": "533.3 (0.77), 537.1 (1.29), 542.7 (0.59)", "LAK, whole hole": "533.0 (0.77), 536.7 (1.08), 542.6 (0.48)"}, "edge_eV": {"r²SCAN, whole hole": 531.62, "r²SCAN, half a hole": 531.46, "LAK, whole hole": 531.47}, "mean_energy_eV": {"r²SCAN, whole hole": 538.56, "r²SCAN, half a hole": 538.9, "LAK, whole hole": 538.53}}, {"O": "atom 154", "neighbours_(and_how_many_O_each_metal_has)": "Zn at 1.83 Å (3 O), In at 2.15 Å (6 O), In at 2.20 Å (6 O)", "initial-state_shift_in_r²SCAN_eV": -0.73, "cross-section_in_Mb_at_every_0.5_eV_from_528_eV": {"r²SCAN, whole hole": "0.00 0.00 0.00 0.03 0.11 0.25 0.42 0.56 0.78 0.96 0.91 0.75 0.53 0.42 0.42 0.45 0.51 0.59 0.71 0.80 0.72 0.60 0.52 0.48 0.46 0.50 0.52 0.47 0.41 0.36 0.31 0.30 0.33 0.35 0.37 0.40 0.42 0.47 0.48 0.42 0.37"}, "peaks_in_eV_(and_Mb)": {"r²SCAN, whole hole": "532.6 (0.96), 537.5 (0.80), 540.9 (0.53), 546.8 (0.49)", "r²SCAN, half a hole": "533.1 (1.06), 537.5 (0.92), 540.7 (0.63), 546.5 (0.54)", "LAK, whole hole": "532.3 (0.87), 537.4 (0.73), 546.6 (0.46)"}, "edge_eV": {"r²SCAN, whole hole": 530.51, "r²SCAN, half a hole": 530.54, "LAK, whole hole": 530.34}, "mean_energy_eV": {"r²SCAN, whole hole": 538.25, "r²SCAN, half a hole": 538.32, "LAK, whole hole": 538.13}}, {"O": "atom 100", "neighbours_(and_how_many_O_each_metal_has)": "Ga at 1.94 Å (4 O), Zn at 2.07 Å (4 O), In at 2.08 Å (4 O), Zn at 2.18 Å (4 O)", "initial-state_shift_in_r²SCAN_eV": 0.62, "cross-section_in_Mb_at_every_0.5_eV_from_528_eV": {"r²SCAN, whole hole": "0.00 0.00 0.00 0.00 0.00 0.05 0.19 0.28 0.39 0.54 0.64 0.72 0.88 1.04 1.05 0.96 0.90 0.90 0.80 0.55 0.48 0.51 0.49 0.45 0.46 0.48 0.51 0.53 0.56 0.52 0.48 0.44 0.40 0.39 0.36 0.33 0.33 0.34 0.34 0.34 0.33"}, "peaks_in_eV_(and_Mb)": {"r²SCAN, whole hole": "534.7 (1.07), 538.6 (0.51), 541.9 (0.56)", "r²SCAN, half a hole": "536.0 (1.20), 541.9 (0.66)", "LAK, whole hole": "534.5 (1.00), 538.6 (0.49), 541.9 (0.54)"}, "edge_eV": {"r²SCAN, whole hole": 531.29, "r²SCAN, half a hole": 531.28, "LAK, whole hole": 531.19}, "mean_energy_eV": {"r²SCAN, whole hole": 538.42, "r²SCAN, half a hole": 538.65, "LAK, whole hole": 538.35}}, {"O": "atom 86", "neighbours_(and_how_many_O_each_metal_has)": "Ga at 1.86 Å (4 O), Zn at 2.00 Å (3 O), Zn at 2.06 Å (4 O), In at 2.32 Å (6 O)", "initial-state_shift_in_r²SCAN_eV": -0.14, "cross-section_in_Mb_at_every_0.5_eV_from_528_eV": {"r²SCAN, whole hole": "0.00 0.00 0.00 0.00 0.00 0.01 0.05 0.12 0.24 0.39 0.63 0.83 0.85 0.79 0.78 0.79 0.79 0.87 1.01 1.18 1.22 1.01 0.76 0.61 0.51 0.43 0.37 0.36 0.38 0.39 0.38 0.36 0.34 0.32 0.32 0.32 0.32 0.33 0.32 0.32 0.33"}, "peaks_in_eV_(and_Mb)": {"r²SCAN, whole hole": "533.8 (0.86), 537.8 (1.23)", "r²SCAN, half a hole": "538.2 (1.59)", "LAK, whole hole": "537.7 (1.17)"}, "edge_eV": {"r²SCAN, whole hole": 532.05, "r²SCAN, half a hole": 532.06, "LAK, whole hole": 532.0}, "mean_energy_eV": {"r²SCAN, whole hole": 538.48, "r²SCAN, half a hole": 538.87, "LAK, whole hole": 538.47}}, {"O": "atom 149", "neighbours_(and_how_many_O_each_metal_has)": "Ga at 1.81 Å (4 O), Zn at 1.89 Å (4 O), Zn at 1.93 Å (4 O)", "initial-state_shift_in_r²SCAN_eV": -0.69, "cross-section_in_Mb_at_every_0.5_eV_from_528_eV": {"r²SCAN, whole hole": "0.00 0.00 0.00 0.00 0.00 0.02 0.07 0.14 0.22 0.35 0.53 0.71 0.82 0.85 0.88 0.88 0.78 0.70 0.76 0.91 1.02 0.94 0.78 0.65 0.54 0.46 0.43 0.45 0.47 0.43 0.38 0.35 0.33 0.32 0.34 0.36 0.33 0.32 0.34 0.34 0.36"}, "peaks_in_eV_(and_Mb)": {"r²SCAN, whole hole": "535.2 (0.89), 538.0 (1.02), 541.9 (0.47), 545.4 (0.36)", "r²SCAN, half a hole": "535.8 (0.83), 538.2 (1.27)", "LAK, whole hole": "535.2 (0.89), 537.9 (0.95)"}, "edge_eV": {"r²SCAN, whole hole": 532.16, "r²SCAN, half a hole": 532.2, "LAK, whole hole": 532.02}, "mean_energy_eV": {"r²SCAN, whole hole": 538.66, "r²SCAN, half a hole": 539.09, "LAK, whole hole": 538.55}}, {"O": "atom 127", "neighbours_(and_how_many_O_each_metal_has)": "Ga at 1.85 Å (4 O), In at 2.11 Å (5 O), In at 2.12 Å (6 O)", "initial-state_shift_in_r²SCAN_eV": -0.17, "cross-section_in_Mb_at_every_0.5_eV_from_528_eV": {"r²SCAN, whole hole": "0.00 0.00 0.00 0.00 0.00 0.01 0.05 0.17 0.33 0.47 0.72 0.94 0.90 0.79 0.76 0.80 0.85 0.85 0.82 0.73 0.67 0.65 0.65 0.64 0.59 0.50 0.44 0.45 0.47 0.45 0.41 0.40 0.39 0.36 0.35 0.32 0.30 0.29 0.31 0.32 0.32"}, "peaks_in_eV_(and_Mb)": {"r²SCAN, whole hole": "533.6 (0.96), 536.1 (0.85), 542.0 (0.47)", "r²SCAN, half a hole": "533.5 (0.83), 536.6 (1.01)", "LAK, whole hole": "533.6 (0.91), 535.9 (0.83), 542.0 (0.46)"}, "edge_eV": {"r²SCAN, whole hole": 531.73, "r²SCAN, half a hole": 531.69, "LAK, whole hole": 531.7}, "mean_energy_eV": {"r²SCAN, whole hole": 538.47, "r²SCAN, half a hole": 538.77, "LAK, whole hole": 538.47}}], "mean_spectrum_of_those_atoms": {"cross-section_in_Mb_at_every_0.5_eV_from_528_eV": {"r²SCAN, whole hole": "0.00 0.00 0.00 0.00 0.02 0.05 0.12 0.21 0.36 0.55 0.70 0.80 0.79 0.77 0.78 0.78 0.78 0.81 0.86 0.85 0.81 0.75 0.67 0.59 0.53 0.49 0.46 0.44 0.43 0.41 0.39 0.37 0.35 0.35 0.35 0.35 0.34 0.35 0.36 0.35 0.35", "r²SCAN, half a hole": "0.00 0.00 0.00 0.01 0.03 0.07 0.15 0.25 0.37 0.51 0.65 0.73 0.72 0.76 0.81 0.82 0.85 0.90 0.94 0.99 1.06 1.03 0.91 0.79 0.71 0.66 0.61 0.57 0.55 0.52 0.48 0.45 0.43 0.43 0.42 0.40 0.40 0.41 0.40 0.40 0.40", "LAK, whole hole": "0.00 0.00 0.00 0.01 0.03 0.07 0.14 0.24 0.40 0.56 0.70 0.78 0.75 0.75 0.77 0.77 0.75 0.79 0.82 0.81 0.77 0.71 0.63 0.55 0.50 0.48 0.45 0.43 0.42 0.40 0.38 0.36 0.35 0.35 0.35 0.34 0.34 0.35 0.35 0.34 0.35"}, "peaks_in_eV_(and_Mb)": {"r²SCAN, whole hole": "533.7 (0.81), 537.1 (0.87)", "r²SCAN, half a hole": "538.1 (1.06)", "LAK, whole hole": "533.5 (0.78), 537.0 (0.82)"}, "edge_eV": {"r²SCAN, whole hole": 531.64, "r²SCAN, half a hole": 531.52, "LAK, whole hole": 531.53}, "mean_energy_eV": {"r²SCAN, whole hole": 538.48, "r²SCAN, half a hole": 538.79, "LAK, whole hole": 538.43}}, "run_times": ["r²SCAN ground state, with core levels and field gradients, in VASP (168 atoms): 868 s on 16 vCPUs (AMD EPYC).", "r²SCAN single point with a core hole, and its absorption at that density, in VASP, 8 runs (168 atoms): 2,448 to 5,164 s each on 16 vCPUs (AMD EPYC, Intel Xeon).", "r²SCAN single point with half a core hole, and its absorption at that density, in VASP, 8 runs (168 atoms): 2,103 to 5,064 s each on 16 vCPUs (AMD EPYC, Intel Xeon).", "LAK single point with a core hole, and its absorption at that density, in VASP, 8 runs (168 atoms): 2,386 to 4,766 s each on 16 vCPUs (AMD EPYC, Intel Xeon).", "LAK ground state, with core levels and field gradients, in VASP (168 atoms): 1,357 s on 16 vCPUs (AMD EPYC)."]}